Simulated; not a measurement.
{"material": "amorphous LaAlO₃", "defect": "As in place of O", "method": "These results are calculated by density functional theory, in the hybrid HSE06 unless a key names another functional. The film is modelled by 6 periodic cells, with no surface, which were chosen from 8 for a low energy and a wide gap. First the learned potential PET-MAD-S 1.6 quenched them from the melt at about 60 K/ps, with springs to keep hot anions from pairing. r²SCAN then aged each by keeping whichever of over 100 local disturbances lowered it, and r²SCAN+rVV10 relaxed it to zero stress. Plain r²SCAN then relaxed its atoms once more. Each site is a random O atom of a cell. The film only relaxes about the defect, and isn't melted or annealed with it, so an impurity that was there during growth may be bonded otherwise. Our plane-wave PAW DFT code relaxed each charge at fixed volume and spin, first in r²SCAN (500 eV) from distorted starts and from the neighbouring charges' structures, and then in HSE06 (450 eV) from the best of those, at the k-point (¼, ¼, ¼), with Γ too for the band edges. Spin–orbit coupling and zero-point motion are left out. Charged cells have Kumagai and Oba's correction, and vertical levels that of Gake et al., both in our own code, with the film's dielectric constants from perturbation theory in r²SCAN, at Γ in one to three of its cells.", "known_error": "In our tests, mostly on vacancies, H and main-group guests in oxides and nitrides, a site's thermodynamic level in HSE06 moved by 0.05 eV in VASP at the same structures (root mean square), by 0.2 in a cell four times as large, and by 0.2 with 60% more starts, which moved a mean of six sites by 0.1. Most hardly moved, and a few by 1 eV or more. Those starts moved HSE06's vertical levels by 0.4 eV, and formation energies in both HSE06 and r²SCAN by 0.2, apart from two sites in Si₃N₄. Where we compared them, HSE06's gaps of such cells lay from about 1.5 eV under measured ones (SiO₂ and AlN) to about 1 over (Nb₂O₅), so whether a level near an edge is in a real film's gap isn't settled.", "check_against_measurements": "In HSE06, eleven vertical levels in amorphous oxides were 0.9 eV from measured absorption, photoemission and detrapping energies (root mean square), which misses our bar of 0.6, though an absorption also has the attraction that these leave out. The error in a change was 1.2 eV, against 2.1 for predicting none. HSE06's thermodynamic levels in two silicate glasses failed against redox potentials in melts: under 80% of pairs were in order, and changes were worse than predicting none. A melt compensates each charge and these cells don't, and the errors follow the defect's charge, by about 1 eV for each unit.", "definitions": "A level is the Fermi level at which two relaxed charges are equal in energy, whatever barrier lies between them. A vertical level keeps the atoms of its first charge, and has no attraction between electron and hole. Each method's edges are its own highest filled and lowest empty levels of the same cell with nothing added. They can be tail states, and they and the film's own traps can lie on the miscoordinated atoms that a fast quench leaves. U is the level at which a charge gains an electron less that at which it loses one. It is given only at sites where every carrier is on or beside the defect, so its mean needn't be the difference of the mean levels. A carrier counts as spread if under about half of it lies in a sphere of 15 atoms' volume. So small a cell can't hold a shallow, hydrogen-like state. A state with no unpaired electron is spin-restricted. Each method has its own state of each charge, which is the lowest that it found, except that one with a spread carrier has to be 0.7 eV lower to count, and one with a carrier trapped elsewhere 0.5 eV. Charges that weren't tried can be lower, as the film itself can trap further carriers. A bond is any contact within 0.45 Å of the covalent radii's sum that no third atom bridges at over 80°. Formation energies have the Fermi level at the method's own valence edge, and exchange atoms with black As and O₂ molecules. They leave out what the glass itself gained, where undoing the defect shows a gain. An atom's spin or share is that in its Voronoi cell.", "charges_tried": ["+1", "0", "−1"], "site": "4 of 6", "place_angstrom": [5.56, 2.94, 6.74], "bonds_of_the_O_that_was_there_in_r2scan": "Al at 1.75, Al at 1.75, La at 2.62, La at 2.95 Å", "the_host_cells_atoms_by_number_of_bonds_in_r2scan": {"Al": {"4": 18, "5": 3}, "La": {"5": 1, "6": 6, "7": 10, "8": 4}, "O": {"3": 24, "4": 37, "5": 2}}, "structure_before_relaxing_made_from_the_r2scan_host": {"lattice_angstrom": [[11.902, 0.351, 0.035], [0.346, 11.219, -0.423], [0.026, -0.409, 11.36]], "positions_angstrom": {"Al1": [9.3, 8.89, 8.03], "Al2": [11.75, 7.16, 7.25], "Al3": [11.86, 4.49, 6.2], "Al4": [4.35, 1.67, 6.8], "Al5": [8.43, 8.56, 0.82], "Al6": [2.98, 4.96, 9.39], "Al7": [7.0, 9.37, 9.69], "Al8": [3.85, 4.18, 2.3], "Al9": [6.9, 2.57, 5.66], "Al10": [3.5, 7.81, 3.26], "Al11": [11.81, 8.93, 9.89], "Al12": [4.44, 10.61, 8.64], "Al13": [4.52, 2.49, 10.44], "Al14": [7.47, 3.2, 0.11], "Al15": [6.92, 3.77, 2.6], "Al16": [9.24, 3.97, 4.76], "Al17": [11.14, 1.96, 3.05], "Al18": [2.06, 10.48, 10.51], "Al19": [3.44, 1.39, 0.8], "Al20": [4.9, 1.44, 3.65], "Al21": [9.99, 2.93, 9.36], "La22": [5.13, 9.78, 1.43], "La23": [1.77, 1.89, 4.65], "La24": [2.36, 7.33, 0.39], "La25": [8.06, 5.72, 7.54], "La26": [3.8, 4.68, 5.91], "La27": [9.76, 8.42, 4.97], "La28": [6.03, 10.13, 5.41], "La29": [9.62, 0.05, 11.1], "La30": [11.67, 9.86, 2.2], "La31": [1.97, 9.15, 6.77], "La32": [8.18, 0.57, 3.15], "La33": [9.5, 5.98, 2.02], "La34": [11.05, 5.88, 10.09], "La35": [6.25, 5.96, 11.46], "La36": [5.01, 7.25, 8.21], "La37": [10.38, 0.74, 6.16], "La38": [7.34, 1.38, 8.5], "La39": [1.22, 1.65, 8.37], "La40": [0.93, 6.02, 3.69], "La41": [6.2, 6.78, 4.0], "La42": [1.05, 3.59, 0.58], "O43": [6.67, 6.02, 9.24], "O44": [5.27, 9.36, 9.53], "O45": [6.36, 11.12, 3.05], "O46": [8.87, 2.27, 10.58], "O47": [7.46, 8.31, 5.11], "O48": [4.96, 0.54, 7.99], "O49": [7.23, 2.28, 1.58], "O50": [0.37, 2.91, 2.79], "O51": [3.19, 5.73, 7.82], "O52": [6.2, 2.88, 10.28], "O53": [7.64, 4.69, 0.99], "O54": [12.26, 10.57, 10.26], "O55": [4.11, 6.01, 10.33], "O56": [9.74, 10.0, 6.77], "O57": [2.66, 10.66, 8.82], "O58": [8.08, 4.72, 3.63], "O59": [3.86, 3.14, 0.79], "O60": [9.28, 10.05, 1.13], "O61": [11.23, 5.34, 0.81], "O62": [9.39, 4.5, 8.97], "O63": [1.52, 5.15, 10.35], "O64": [2.8, 2.41, 6.84], "O65": [12.05, 8.43, -0.02], "O66": [2.43, 5.17, 1.93], "O67": [9.97, 7.36, 7.38], "O68": [11.64, 3.03, 9.91], "O69": [3.3, 3.22, 9.47], "O70": [9.7, 1.56, 8.29], "O71": [3.51, 6.43, 4.32], "O72": [8.2, 3.64, 6.13], "O73": [6.38, 2.58, 3.97], "O74": [10.9, 7.7, 3.02], "O75": [7.8, 10.93, 9.62], "O76": [3.91, 0.74, 2.31], "O77": [11.94, 5.48, 7.62], "O78": [9.17, 7.18, 0.04], "O79": [2.93, 9.75, 0.13], "O80": [1.45, 4.36, 5.23], "O81": [5.48, 4.82, 2.44], "O82": [4.25, 0.88, 5.23], "O83": [11.83, 2.78, 6.47], "O84": [4.68, 8.94, 3.89], "O85": [0.63, 7.84, 8.44], "O86": [10.08, 10.42, 3.91], "O87": [5.85, 6.05, 6.28], "O88": [10.1, 9.11, 9.56], "O89": [4.31, 0.71, 10.6], "O90": [1.86, 8.15, 2.77], "O91": [4.45, 7.54, 1.73], "O92": [7.6, 8.51, 8.27], "O93": [3.75, 3.02, 3.64], "O94": [6.97, 8.97, -0.08], "O95": [0.71, -0.14, 6.87], "O96": [4.27, 9.36, 7.08], "O97": [7.63, 7.64, 2.16], "O98": [1.78, 1.26, 0.33], "O99": [10.35, 1.06, 1.81], "O100": [12.06, 0.73, 3.94], "O101": [12.3, 7.82, 5.73], "O102": [7.41, 0.93, 6.06], "O103": [10.54, 5.09, 5.1], "O104": [9.74, 2.4, 4.11], "As105": [5.56, 2.94, 6.74]}}, "gap_in_hse06_ev": 5.37, "gap_in_r2scan_ev": 4.31, "levels": [{"charges": "+1/0", "above_valence_edge_in_hse06_ev": 2.96, "below_conduction_edge_in_hse06_ev": 2.41, "above_valence_edge_in_r2scan_ev": 2.11}, {"charges": "0/−1", "above_valence_edge_in_hse06_ev": 2.5, "below_conduction_edge_in_hse06_ev": 2.87, "above_valence_edge_in_r2scan_ev": 1.81}, {"charges": "+1/−1", "above_valence_edge_in_hse06_ev": 2.73, "below_conduction_edge_in_hse06_ev": 2.64, "above_valence_edge_in_r2scan_ev": 1.96}], "vertical_levels": [{"from_charge": "+1", "to_charge": "0", "above_valence_edge_in_hse06_ev": 5.2, "below_conduction_edge_in_hse06_ev": 0.17}, {"from_charge": "0", "to_charge": "+1", "above_valence_edge_in_hse06_ev": 0.71, "below_conduction_edge_in_hse06_ev": 4.67}, {"from_charge": "0", "to_charge": "−1", "above_valence_edge_in_hse06_ev": 3.63, "below_conduction_edge_in_hse06_ev": 1.74}, {"from_charge": "−1", "to_charge": "0", "above_valence_edge_in_hse06_ev": 1.48, "below_conduction_edge_in_hse06_ev": 3.89}], "u_by_charge_in_hse06_ev": {"0": -0.46}, "gained_by_the_glass_itself_in_hse06_ev": 0.02, "gained_by_the_glass_itself_in_r2scan_ev": 0.02, "states_in_hse06": [{"charge": "+1", "unpaired_electrons": 0, "carriers": "on or beside the defect", "lowest_of_the_charges_tried_at_fermi_levels": "below 2.73 eV", "formation_energy_in_r2scan_ev": 4.61, "correction_included_in_hse06_ev": 0.24, "bonds_of_the_added_As": "O at 1.92, Al at 2.47, Al at 2.50, La at 3.44 Å", "new_bonds_between_anions": ["O87–As105 at 1.92 Å"], "unpaired_electrons_tried_in_either_method": [0, 2], "starts": {"HSE06": 1, "r²SCAN": 11}, "largest_force_ev_per_angstrom": 0.036, "relaxed_positions_of_atoms_that_moved_over_0.15_angstrom": {"Al9": [7.08, 2.59, 5.66], "Al12": [4.55, 10.93, 8.93], "Al13": [4.45, 2.62, 10.6], "Al16": [9.31, 3.98, 4.62], "La25": [8.19, 5.65, 7.67], "La26": [3.49, 4.7, 5.88], "La27": [9.61, 8.46, 5.01], "La28": [5.82, 10.0, 5.37], "La35": [6.22, 5.77, 11.41], "La37": [10.48, 0.79, 6.03], "La38": [7.74, 0.88, 8.26], "La39": [1.03, 1.61, 8.33], "La40": [0.75, 6.01, 3.51], "La41": [6.22, 6.65, 3.87], "O44": [5.28, 9.41, 9.31], "O46": [8.74, 2.11, 10.43], "O47": [7.31, 8.12, 5.19], "O50": [0.46, 2.78, 2.7], "O52": [6.04, 3.21, 10.62], "O53": [7.8, 4.6, 1.01], "O54": [12.31, 10.61, 10.06], "O56": [9.39, 10.19, 6.94], "O57": [2.79, 10.77, 8.8], "O59": [3.72, 3.14, 0.92], "O61": [11.45, 5.59, 1.06], "O62": [9.43, 4.55, 9.16], "O68": [11.6, 3.1, 10.05], "O69": [3.14, 3.22, 9.63], "O70": [10.0, 1.64, 8.24], "O71": [3.78, 6.36, 4.27], "O72": [8.44, 3.63, 6.07], "O74": [10.75, 7.76, 3.1], "O75": [7.85, 10.74, 9.64], "O77": [11.81, 5.45, 7.51], "O80": [1.37, 4.38, 5.07], "O83": [11.83, 2.78, 6.28], "O84": [4.63, 8.96, 3.72], "O87": [5.86, 5.25, 6.5], "O89": [4.4, 0.81, 10.77], "O92": [7.61, 8.32, 8.34], "O96": [4.22, 8.86, 6.66], "O99": [10.43, 0.88, 1.8], "O102": [7.58, 0.93, 5.89], "O103": [10.59, 5.13, 4.88], "O104": [9.76, 2.41, 3.95], "As105": [5.8, 3.62, 7.51]}}, {"charge": "0", "unpaired_electrons": 1, "carriers": "on or beside the defect", "formation_energy_in_r2scan_ev": 6.72, "bonds_of_the_added_As": "Al at 2.41, Al at 2.45, La at 3.12, La at 3.20, La at 3.21 Å", "atoms_with_most_spin": [{"atom": "As105", "spin": 0.61}, {"atom": "O87", "spin": 0.14, "from_the_added_atom_angstrom": 2.9, "bonds": "La at 2.43, La at 2.47, La at 2.53, La at 2.58 Å"}], "unpaired_electrons_tried_in_either_method": [1], "starts": {"HSE06": 1, "r²SCAN": 13}, "largest_force_ev_per_angstrom": 0.046, "relaxed_positions_of_atoms_that_moved_over_0.15_angstrom": {"Al9": [7.12, 2.58, 5.67], "Al10": [3.53, 7.69, 3.14], "Al12": [4.52, 10.86, 8.95], "Al13": [4.44, 2.62, 10.59], "Al16": [9.36, 3.98, 4.62], "La28": [5.81, 10.01, 5.35], "La35": [6.2, 5.79, 11.43], "La37": [10.51, 0.81, 6.02], "La38": [7.76, 0.81, 8.24], "La39": [1.06, 1.62, 8.34], "La40": [0.83, 6.01, 3.57], "O44": [5.24, 9.36, 9.38], "O46": [8.72, 2.11, 10.42], "O48": [4.92, 0.35, 7.93], "O50": [0.49, 2.81, 2.7], "O52": [6.03, 3.24, 10.67], "O53": [7.82, 4.63, 1.01], "O54": [12.27, 10.61, 10.09], "O56": [9.44, 10.17, 6.94], "O59": [3.73, 3.15, 0.92], "O61": [11.41, 5.54, 0.98], "O69": [3.12, 3.2, 9.63], "O70": [9.97, 1.62, 8.22], "O71": [3.71, 6.3, 4.17], "O72": [8.47, 3.65, 6.05], "O75": [7.8, 10.75, 9.68], "O83": [11.87, 2.79, 6.3], "O84": [4.66, 8.91, 3.7], "O87": [5.89, 5.87, 6.26], "O89": [4.39, 0.81, 10.74], "O96": [4.18, 8.86, 6.63], "O99": [10.46, 0.89, 1.8], "O102": [7.66, 0.92, 5.84], "O103": [10.66, 5.12, 4.88], "O104": [9.82, 2.41, 3.96], "As105": [5.85, 3.32, 7.64]}}, {"charge": "−1", "unpaired_electrons": 0, "lowest_of_the_charges_tried_at_fermi_levels": "above 2.73 eV", "formation_energy_in_r2scan_ev": 8.53, "correction_included_in_hse06_ev": -0.03, "bonds_of_the_added_As": "Al at 2.34, Al at 2.39, La at 3.09, La at 3.10, La at 3.13 Å", "unpaired_electrons_tried_in_either_method": [0], "starts": {"HSE06": 1, "r²SCAN": 9}, "largest_force_ev_per_angstrom": 0.024, "relaxed_positions_of_atoms_that_moved_over_0.15_angstrom": {"Al4": [4.36, 1.58, 6.92], "Al9": [7.12, 2.56, 5.7], "Al10": [3.55, 7.67, 3.13], "Al12": [4.49, 10.83, 8.95], "Al13": [4.48, 2.66, 10.53], "Al16": [9.41, 3.97, 4.62], "Al17": [11.28, 1.9, 2.98], "La25": [8.0, 5.51, 7.56], "La28": [5.79, 9.99, 5.35], "La35": [6.23, 5.8, 11.42], "La37": [10.51, 0.82, 6.04], "La38": [7.72, 0.77, 8.24], "O46": [8.74, 2.13, 10.44], "O47": [7.44, 8.4, 4.99], "O48": [4.88, 0.18, 7.88], "O50": [0.53, 2.82, 2.7], "O52": [6.04, 3.32, 10.74], "O53": [7.85, 4.64, 1.03], "O54": [12.25, 10.6, 10.12], "O56": [9.53, 10.13, 6.91], "O61": [11.4, 5.5, 0.93], "O64": [2.76, 2.25, 6.9], "O69": [3.11, 3.23, 9.63], "O70": [9.94, 1.59, 8.22], "O71": [3.72, 6.27, 4.14], "O72": [8.51, 3.6, 6.04], "O75": [7.74, 10.84, 9.79], "O83": [11.91, 2.78, 6.33], "O84": [4.67, 8.9, 3.68], "O89": [4.39, 0.85, 10.68], "O91": [4.44, 7.49, 1.57], "O96": [4.12, 8.84, 6.63], "O99": [10.52, 0.89, 1.8], "O102": [7.71, 0.9, 5.81], "O103": [10.72, 5.09, 4.89], "O104": [9.86, 2.41, 3.95], "As105": [5.89, 3.19, 7.65]}}]}